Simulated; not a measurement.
{"series": "Cd through openings in monolayer 1T-HfS₂", "what_changes": "the opening", "about": "These values are gathered from the members' own records, and the series may have further members that aren't given here. A pair of members is compared in the methods that have both. The methods disagree on it if two put it in opposite orders, each by more than any stated margin, and it's otherwise too close to tell if one is within that margin. Signs are counted likewise. A percentage is null where the mean size is within the margin. Agreement between methods doesn't show that they're right.", "quantities": [{"quantity": "the barrier for one neutral atom to pass through, from where it lands on the upper face (0 where it falls into the opening; a low one can hide a deep trap, as it leaves out the energy to get away), in eV", "methods_and_checks": ["Plane-wave PAW DFT in our DFT code, on a neutral, free-standing sheet. r²SCAN+rVV10 (in TaS₂ and NbS₂, rev-vdW-DF2) relaxed the minima and paths, which the learned potential PET-MAD-S 1.6 proposed, and the other functionals are single points at its structures. The barriers are unchecked, as we found no measured one for a metal's passage through a known opening. Against related measurements, mostly on supported sheets or bulk crystals, r²SCAN+rVV10 missed two of our marks. Taking a top under the free atom's energy plus 0.3 eV as passable, it gave 4 of 5 reported outcomes (3 of them inferred with DFT's help), but not the only one that was blocked, Au at bilayer silica. For K on graphene it gave a binding 46% (0.46 eV) stronger, and a height just over 7% lower, than those on graphite, against marks of 25% and 7%. It met our marks on 6 bond lengths in graphene's holes (1.2% off on average; 4 are EXAFS fits of N-doped carbon powders) and on adatoms' sites and magnetism (5 of 6 right, but not Co's site). The search can miss a lower path or minimum. A second one, with other random starts and twice the effort, moved 5 of 58 random cases' barriers by over 0.1 eV: one down by 0.4 eV (53%), and four up by 8 to 14%. Another learned potential led DFT to a barrier over 0.1 eV lower in 2 of 27 (by 4 to 5%), and to such a deeper minimum in 1 of 28 (by 7% of its binding). Cells about twice as large moved 10 barriers by 0.05 eV on average (1.5% of their mean, but 45% of the smallest), and their binding energies by up to 7%, though the cases that depend most on the k-mesh weren't among them. In 4 cases VASP, on the same structures, differed by up to 0.02 eV in the barrier (at most 8%) and up to 0.13 eV in the binding energy (29% of that one)."], "members": [{"member": "no defect", "note": "The finer k-mesh moved r²SCAN+rVV10's barrier from 4.37 to 4.90 eV, so it probably depends on the cell's size too.", "r²SCAN+rVV10": 4.9, "HSE06+rVV10": 5.03, "rev-vdW-DF2": 4.71, "RPBE": 5.01}, {"member": "one S vacancy in the upper face", "r²SCAN+rVV10": 3.59, "HSE06+rVV10": 3.7, "rev-vdW-DF2": 3.59, "RPBE": 3.86}, {"member": "two S vacancies, one in each face and as close as they can be", "r²SCAN+rVV10": 1.95, "HSE06+rVV10": 2.04, "rev-vdW-DF2": 1.85, "RPBE": 2.29}], "agreement": {"margin": 0.1, "all methods": {"on_each_member's_sign": {"agree": 3, "disagree": 0}, "on_each_pair's_order": {"agree": 3, "disagree": 0}}, "HSE06+rVV10 against r²SCAN+rVV10": {"on_each_member's_sign": {"agree": 3, "disagree": 0}, "on_each_pair's_order": {"agree": 3, "disagree": 0}, "mean_difference": 0.11, "mean_absolute_difference_as_percent_of_the_mean_size": 3.2, "mean_absolute_difference_in_changes_between_members_as_percent_of_their_mean_size": 1.4}, "rev-vdW-DF2 against r²SCAN+rVV10": {"on_each_member's_sign": {"agree": 3, "disagree": 0}, "on_each_pair's_order": {"agree": 3, "disagree": 0}, "mean_difference": -0.0967, "mean_absolute_difference_as_percent_of_the_mean_size": 2.8, "mean_absolute_difference_in_changes_between_members_as_percent_of_their_mean_size": 6.4}, "RPBE against r²SCAN+rVV10": {"on_each_member's_sign": {"agree": 3, "disagree": 0}, "on_each_pair's_order": {"agree": 3, "disagree": 0}, "mean_difference": 0.24, "mean_absolute_difference_as_percent_of_the_mean_size": 6.9, "mean_absolute_difference_in_changes_between_members_as_percent_of_their_mean_size": 7.8}}}, {"quantity": "the atom's binding energy in the deepest minimum that was found at the opening with the sheet's atoms in their places, from the free atom (positive where it binds), in eV", "methods_and_checks": ["Plane-wave PAW DFT in our DFT code, on a neutral, free-standing sheet. r²SCAN+rVV10 (in TaS₂ and NbS₂, rev-vdW-DF2) relaxed the minima and paths, which the learned potential PET-MAD-S 1.6 proposed, and the other functionals are single points at its structures. The barriers are unchecked, as we found no measured one for a metal's passage through a known opening. Against related measurements, mostly on supported sheets or bulk crystals, r²SCAN+rVV10 missed two of our marks. Taking a top under the free atom's energy plus 0.3 eV as passable, it gave 4 of 5 reported outcomes (3 of them inferred with DFT's help), but not the only one that was blocked, Au at bilayer silica. For K on graphene it gave a binding 46% (0.46 eV) stronger, and a height just over 7% lower, than those on graphite, against marks of 25% and 7%. It met our marks on 6 bond lengths in graphene's holes (1.2% off on average; 4 are EXAFS fits of N-doped carbon powders) and on adatoms' sites and magnetism (5 of 6 right, but not Co's site). The search can miss a lower path or minimum. A second one, with other random starts and twice the effort, moved 5 of 58 random cases' barriers by over 0.1 eV: one down by 0.4 eV (53%), and four up by 8 to 14%. Another learned potential led DFT to a barrier over 0.1 eV lower in 2 of 27 (by 4 to 5%), and to such a deeper minimum in 1 of 28 (by 7% of its binding). Cells about twice as large moved 10 barriers by 0.05 eV on average (1.5% of their mean, but 45% of the smallest), and their binding energies by up to 7%, though the cases that depend most on the k-mesh weren't among them. In 4 cases VASP, on the same structures, differed by up to 0.02 eV in the barrier (at most 8%) and up to 0.13 eV in the binding energy (29% of that one)."], "members": [{"member": "no defect", "note": "The finer k-mesh moved r²SCAN+rVV10's barrier from 4.37 to 4.90 eV, so it probably depends on the cell's size too.", "r²SCAN+rVV10": 0.24, "HSE06+rVV10": 0.22, "rev-vdW-DF2": 0.17, "RPBE": -0.18}, {"member": "one S vacancy in the upper face", "r²SCAN+rVV10": 1.22, "HSE06+rVV10": 1.25, "rev-vdW-DF2": 0.96, "RPBE": 0.38}, {"member": "two S vacancies, one in each face and as close as they can be", "r²SCAN+rVV10": 1.19, "HSE06+rVV10": 1.18, "rev-vdW-DF2": 0.94, "RPBE": 0.38}], "agreement": {"margin": 0.1, "all methods": {"on_each_member's_sign": {"agree": 2, "disagree": 1}, "on_each_pair's_order": {"agree": 2, "disagree": 0, "too_close_to_tell": 1}}, "HSE06+rVV10 against r²SCAN+rVV10": {"on_each_member's_sign": {"agree": 3, "disagree": 0}, "on_each_pair's_order": {"agree": 2, "disagree": 0, "too_close_to_tell": 1}, "mean_difference": 0.0, "mean_absolute_difference_as_percent_of_the_mean_size": 2.3, "mean_absolute_difference_in_changes_between_members_as_percent_of_their_mean_size": 5.1}, "rev-vdW-DF2 against r²SCAN+rVV10": {"on_each_member's_sign": {"agree": 3, "disagree": 0}, "on_each_pair's_order": {"agree": 2, "disagree": 0, "too_close_to_tell": 1}, "mean_difference": -0.193, "mean_absolute_difference_as_percent_of_the_mean_size": 21.9, "mean_absolute_difference_in_changes_between_members_as_percent_of_their_mean_size": 19.4}, "RPBE against r²SCAN+rVV10": {"on_each_member's_sign": {"agree": 2, "disagree": 1}, "on_each_pair's_order": {"agree": 2, "disagree": 0, "too_close_to_tell": 1}, "mean_difference": -0.69, "mean_absolute_difference_as_percent_of_the_mean_size": 78.1, "mean_absolute_difference_in_changes_between_members_as_percent_of_their_mean_size": 42.9}}}]}